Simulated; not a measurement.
{"formula": "SrBi2Ta2O9", "space_group": "Cmc2_1", "property": "Raman spectrum", "method": {"name": "harmonic modes at Γ, from force constants, Born charges and Raman tensors by perturbation theory in r²SCAN, with Placzek's formula for a powder's areas at 532 nm and 300 K, off resonance", "program": "The DFT code, with our own scripts for the modes, their symmetries and their areas", "known_error": "In our tests on 40 insulators, half of 110 measured Raman lines were met within 1.4%, and nine in ten within 7%; the line of largest area was the one that is measured strongest in 8 of 10 crystals (whose spectra we took from memory), and no efficiency was set against a measured one."}, "notes": ["Strongest means of largest area. Widths aren't calculated, and a narrow line may stand taller.", "Polar modes are given at their transverse frequencies, with only the Raman area that is scattered near those. Their longitudinal and oblique waves scatter at other frequencies, and are left out of the lines, the total and the shares.", "The vibrations are calculated without spin–orbit coupling, which can shift them with such heavy atoms.", "Stability away from Γ wasn't calculated."], "caution": "Some of these results are doubtful; see the notes after them.", "values": {"lines_allowed_by_symmetry": 81, "strongest_line_cm-1": 188, "strongest_line_percent_of_area": 7, "strongest_line_efficiency_1e-9_per_cm_per_sr": 130, "total_efficiency_1e-9_per_cm_per_sr": 1800, "lines": [{"frequency_cm-1": 37, "symmetry": "B2", "area_percent_of_strongest": null, "kinetic_energy_and_motion": "Bi 59%, Ta 25%"}, {"frequency_cm-1": 75, "symmetry": "A2", "area_percent_of_strongest": 46, "kinetic_energy_and_motion": "Bi 52%, Ta 45%"}, {"frequency_cm-1": 78, "symmetry": "A1", "area_percent_of_strongest": 62, "kinetic_energy_and_motion": "Bi 67%, O 24%"}, {"frequency_cm-1": 183, "symmetry": "B2", "area_percent_of_strongest": 73, "kinetic_energy_and_motion": "O 55%, Ta 26%"}, {"frequency_cm-1": 188, "symmetry": "A1", "area_percent_of_strongest": 100, "kinetic_energy_and_motion": "O 76%"}, {"frequency_cm-1": 191, "symmetry": "B2", "area_percent_of_strongest": 81, "kinetic_energy_and_motion": "Ta 54%, O 35%"}, {"frequency_cm-1": 212, "symmetry": "B1", "area_percent_of_strongest": 46, "kinetic_energy_and_motion": "O 76%, Ta 20%"}, {"frequency_cm-1": 216, "symmetry": "A2", "area_percent_of_strongest": 79, "kinetic_energy_and_motion": "O 88%"}, {"frequency_cm-1": 779, "symmetry": "A1", "area_percent_of_strongest": 89, "kinetic_energy_and_motion": "O 93%; stretches Ta–O"}, {"frequency_cm-1": 922, "symmetry": "A2", "area_percent_of_strongest": "<1", "kinetic_energy_and_motion": "O 100%; stretches Ta–O"}], "other_lines_cm-1": [43, 51, 53, 68, 70, 72, 77, 79, 96, 105, 116, 117, 128, 132, 136, 137, 141, 145, 146, 147, 153, 159, 159, 166], "optical_modes_by_where_symmetry_allows_them": {"Raman": "20A2", "Raman and infrared": "21A1 + 19B1 + 21B2"}, "mean_electronic_permittivity": 5.18}, "measured": ["Measured: electronic permittivity 5.3."], "structure": {"cell": {"a": 25.135, "b": 5.552, "c": 5.558}, "sites": [["Sr", "4a", 0, 0.2479, 0], ["Bi", "8b", 0.1999, 0.2819, 0.0868], ["Ta", "8b", 0.0833, 0.2521, 0.497], ["O", "4a", 0, 0.2068, 0.4828], ["O", "8b", 0.0675, 0.491, 0.7453], ["O", "8b", 0.0836, 0.0133, 0.2252], ["O", "8b", 0.1567, 0.3169, 0.4772], ["O", "8b", 0.2502, 0.0203, 0.2955]], "relaxed_in": "r²SCAN", "starting_structure": "a measured one from the Crystallography Open Database"}, "ground_state": {"method": "r²SCAN", "program": "dft", "energy_above_hull_meV_per_atom": 0, "magnetic_order": "none"}, "notes_on_the_results": {"notes": ["Of the 81 lines, 10 are described in full, and 47 of the highest aren't listed at all. What is described has about 43% of the area, and takes in the 8 strongest above 50 cm⁻¹.", "Its lines under 50 cm⁻¹ aren't counted among the strongest, in the shares or in the efficiencies. They lie close to the laser's own line, and their areas go nearly as the inverse square of an unsure frequency. As calculated, and in percent of the strongest line above 50 cm⁻¹, those areas are 122 at 37 and 58 at 43 cm⁻¹.", "The line at 779 cm⁻¹ is 89% as strong as the strongest, so a small error could make them change places.", "With a least direct gap of only 2.95 eV in r²SCAN, the Raman strengths are rough, and in our test a gap of 1.2 eV gave ZnO the wrong strongest line. They grow fast as a gap narrows, so any error in the gap shows in them, and a laser of 2.33 eV that is near the real gap, or above it, gives other strengths, by resonance.", "The remaining notes are on the crystal's structure and ground state.", "Without spin–orbit coupling, a wide gap in r²SCAN of an oxide of Bi is typically within about 10% of the measured edge of absorption."]}, "run_times": {"this_property": ["r²SCAN DFPT Γ-point phonons, permittivity and Born charges with their ground state (28 atoms, 48 k-points, 96-point k-mesh for the field's response in a reduced basis): 34 min on 16 vCPUs (AMD EPYC).", "r²SCAN DFPT Raman tensors and χ⁽²⁾ with their ground state (28 atoms, 4×4×4 k-mesh, 6×6×6 k-mesh for the field's response in a reduced basis): 58 min on 16 vCPUs (AMD EPYC).", "Together these used 25 vCPU-hours."]}}